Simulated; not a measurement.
{"formula": "Nd2Re3B6", "space_group": "C2/c", "property": "relaxed structure and formation energy", "method": {"name": "r²SCAN", "program": "our DFT code", "known_error": "On compounds of trivalent lanthanides with 4f in the core in our tests, it missed measured volumes by 1.5% and five formation enthalpies by 0.1 eV per atom on average. Its competing phases and elements may have used one too. Put on one zero, their energies agreed within 0.13 meV per atom in nine of ten, but about one magnetic run in fifty ended in another state."}, "notes": ["A learned potential took the relaxation's first steps, and DFT finished it. No distortion of lower symmetry was looked for, except any that an order of spins or orbitals brings, so the crystal may be unstable against one.", "The values with spin–orbit coupling rest on a further run, with no atom moved. All the others leave it out. In our tests on six compounds, our DFT code and VASP differed by 0.01 eV per atom on average in the coupling's effect on the formation energy. The coupling's change in the states at the Fermi level is from a coarse mesh of k-points, which in our tests left it up to 0.06 per eV per atom off.", "The hull is built from a list of measured and predicted phases of these elements, in the same method. Most of those were relaxed by a learned potential and then loosely by DFT, which in a few left the potential's cell as it was.", "The states at the Fermi level are averaged over about 0.1 eV.", "A label such as Re1 counts that element's sites, in the structure's order.", "The formation energy is relative to double hcp Nd, hcp Re and α-rhombohedral B.", "Our list of phases has no other structure of this formula, so none was compared.", "Nd is calculated as trivalent, with its 4f electrons held in the core, so their moment and levels are left out. Its PAW file is pslibrary's, regenerated with an added f projector that was set by agreement with VASP.", "Holding 4f in the core leaves false steps in formation energy from one lanthanide to the next. The energy above the hull mostly cancels these steps. A frozen 4f shell overstates the lanthanides' contraction. In our r²SCAN tests against measured cells, insulators' volumes were typically 2% too large with Pr or Nd and 1 to 2% too small with Dy to Tm, against 0.5% too large with Y, La or Lu.", "Its values with spin–orbit coupling are our DFT code's without it, plus the changes that VASP finds in r²SCAN, since our DFT code can't add it with our PAW files that hold 4f electrons in the core."], "values": {"formation_energy_eV_per_atom": -0.502, "energy_above_hull_meV_per_atom": 0, "band_gap_eV": 0.0, "states_at_fermi_level_per_eV_per_atom": 0.39, "unenhanced_sommerfeld_coefficient_mJ_per_K2_per_mol_of_atoms": 0.91, "density_g_per_cm3": 11.06, "volume_Å3_per_atom": 12.45, "magnetic_order_without_4f_moments": "none", "formation_energy_with_spin_orbit_eV_per_atom": -0.487, "band_gap_with_spin_orbit_eV": 0.0, "states_at_fermi_level_with_spin_orbit_per_eV_per_atom": 0.38, "dimensions_of_bonding": 3, "is_polar": false, "nearest_neighbours_Å": {"B–B": 1.8, "Re–B": 2.12, "Nd–B": 2.74}, "neighbours": {"Nd": "10 B at 2.74 to 3.18 Å, 3 Nd (1 at 3.11, 1 at 3.38 and 1 at 3.80 Å) and 8 Re at 3.11 to 3.69 Å", "Re1": "8 B at 2.25 to 2.40 Å, 2 Re at 2.99 Å and 4 Nd (2 at 3.19 and 2 at 3.22 Å)", "Re2": "6 B at 2.12 to 2.30 Å, 3 Re (1 at 2.76, 1 at 2.81 and 1 at 2.99 Å) and 5 Nd at 3.11 to 3.43 Å", "B1": "3 B (1 at 1.80, 1 at 1.83 and 1 at 1.84 Å), 3 Re (1 at 2.23, 1 at 2.25 and 1 at 2.31 Å) and 3 Nd (1 at 2.76, 1 at 2.86 and 1 at 2.93 Å)", "B2": "2 B at 1.84 and 1.86 Å (116° apart), 3 Re (1 at 2.23, 1 at 2.29 and 1 at 2.40 Å) and 4 Nd at 2.76 to 3.18 Å", "B3": "1 B at 1.83 Å, 4 Re at 2.12 to 2.30 Å and 3 Nd (1 at 2.74, 1 at 2.79 and 1 at 3.00 Å)"}, "lowest_mixture_of_other_formulas": [{"formula": "NdReB4", "space_group": "Pbam", "share_of_atoms": 0.621, "formation_energy_eV_per_atom": -0.536, "structure_is_by_analogy": true}, {"formula": "Nd8Re13B12", "space_group": "R-3m", "share_of_atoms": 0.323, "formation_energy_eV_per_atom": -0.36, "structure_is_by_analogy": true}, {"formula": "Re3B", "space_group": "Cmcm", "share_of_atoms": 0.056, "formation_energy_eV_per_atom": -0.226, "structure_is_from": "the Materials Project"}], "energy_above_that_mixture_meV_per_atom": -40}, "structure": {"cell": {"a": 6.8, "b": 10.61, "c": 7.592, "beta": 91.02}, "sites": [["Nd", "8f", 0.2324, 0.1741, 0.1741], ["Re", "4e", 0, 0.9161, 0.25], ["Re", "8f", 0.1026, 0.408, 0.4123], ["B", "8f", 0.1051, 0.0453, 0.4669], ["B", "8f", 0.1283, 0.2134, 0.5205], ["B", "8f", 0.1972, 0.4543, 0.1322]], "relaxed_in": "r²SCAN", "before_relaxation": {"source": "a calculated one from the Materials Project", "space_group": "C2/c", "cell": {"a": 6.814, "b": 10.648, "c": 7.625, "beta": 90.85}, "sites": [["Nd", "8f", 0.2329, 0.1738, 0.1746], ["Re", "4e", 0, 0.9162, 0.25], ["Re", "8f", 0.1036, 0.4073, 0.4127], ["B", "8f", 0.1047, 0.0456, 0.466], ["B", "8f", 0.1274, 0.2136, 0.5197], ["B", "8f", 0.197, 0.4544, 0.1318]]}}, "notes_on_the_results": {"notes": ["The relaxed crystal is itself among the listed phases, one from the Materials Project, and the Materials Project or the COD lists a sample in its space group.", "No lower state came from starting with parallel or opposed spins."]}, "run_times": {"relaxation_and_ground_state": ["The learned potential PET-OMat, first guess at the structure, which DFT may not use (22 atoms): 8 s on 4 vCPUs (AMD EPYC).", "Our DFT code, r²SCAN single point, 12 runs: from 7 s (22 atoms, 45 k-points, spin-polarised) to 39 s (22 atoms, 128 k-points, spin-polarised, light settings) on 16 vCPUs (AMD EPYC), summing to 4.0 min.", "Our DFT code, r²SCAN relaxation (22 atoms, 144 k-points, 6 steps): 14 s on 16 vCPUs (AMD EPYC).", "Our DFT code, r²SCAN single point with band energies (22 atoms, 180 k-points, bands at 275 k-points): 30 s on 16 vCPUs (AMD EPYC)."]}}